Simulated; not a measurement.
{"formula": "RbKUF6", "space_group": "P-31c", "property": "Bader charges", "method": {"name": "r²SCAN+U (U = 1 eV on uranium), with Bader's analysis of the density", "program": "our DFT code", "known_error": "In our tests on over 100 crystals, our DFT code's and VASP's mean charges of an element differed by 0.01 e in the median, and by about 0.3 e at most, in perchlorates, where our DFT code's match a calculation with all the electrons."}, "notes": ["A Bader charge is not an oxidation state: in a salt it's usually smaller, and in an alloy it also counts how the atoms share the space.", "Our own script averages the atoms' charges, and gives any maximum of the density on a bond between two like atoms of a non-metal or metalloid to those atoms.", "The values leave out spin–orbit coupling.", "The remaining notes are on the crystal's structure and ground state.", "The ground state's moments on uranium are the spins alone, without the orbital moments that spin–orbit coupling brings. The real moments on uranium, and their order, may be quite different, or they may vanish.", "In our tests on UO₂, CeO₂ and CeF₃, the gap in r²SCAN+U was about 1 to 3 eV too narrow (against the measured gaps in Chen and Kaltsoyannis, J. Phys. Chem. C 126, 11426, 2022; Lukens et al., Chemical Science, 2023; and Itoh et al., Journal of Luminescence, 2009).", "With spin–orbit coupling a gap in r²SCAN+U is usually too narrow, so it needn't be nearer the real one than the gap without.", "r²SCAN+U can choose the wrong magnetic order, or give one to a crystal that really has none."], "caution": "The crystal's structure or ground state is in some doubt; see the notes after the results.", "structure": {"cell": {"a": 6.678, "c": 10.262}, "sites": [["Rb", "2b", 0, 0, 0], ["K", "2c", "1/3", "2/3", 0.25], ["U", "2d", "2/3", "1/3", 0.25], ["F", "12i", 0.0514, 0.3906, 0.6379]], "relaxed_in": "r²SCAN+U (U = 1 eV on uranium)", "starting_structure": "a calculated one from the Alexandria database"}, "values": {"mean_charges_e": {"Rb": 0.93, "K": 0.91, "U": 2.82, "F": -0.78}, "mean_basin_volumes_Å3": {"Rb": 27.7, "K": 20.2, "U": 17.9, "F": 19.3}}, "ground_state": {"method": "r²SCAN+U", "program": "our DFT code", "energy_above_hull_meV_per_atom": 93, "magnetic_order": "ferromagnetic", "kind_of_order_is_decided_in_this_method": false}, "notes_on_the_results": {"notes": ["The basins leave out 8% of the cell, where the density is under 0.001 electrons per bohr³.", "The remaining notes are on the crystal's structure and ground state.", "The magnetic order is undecided, since the lowest states are too close to rank with confidence.", "An order of the f orbitals strains the crystal by up to 0.9% and shifts atoms by up to 0.03 Å, which is averaged out in the structure that is given."]}, "run_times": {"this_property": ["Our DFT code, r²SCAN+U single point with Bader charges (18 atoms, 108 k-points, spin-polarised): 47 s on 16 vCPUs (Intel Xeon)."]}}